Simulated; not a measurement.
{"formula": "Li3AlH6", "space_group": "R-3", "property": "spin–orbit splittings at the band edges", "method": {"name": "r²SCAN with spin–orbit coupling", "program": "dft", "known_error": "In our tests on 11 semiconductors with no atom heavier than tellurium, r²SCAN's split-off energies were typically 5% under the measured ones (in Carrier and Wei, arXiv:cond-mat/0403409), while its gaps are usually too narrow, and its spin splittings have had only one test against measurement (Sakano et al., arXiv:1205.3005)."}, "notes": ["The bands, and so the gap, were made self-consistent with spin–orbit coupling, with no atom moved.", "The crystal has an inversion, which with time reversal keeps every level twofold, so no band's spins are split.", "Coordinates of k are in the reciprocal axes of the conventional cell.", "The remaining notes are on the crystal's structure and ground state.", "The gap in r²SCAN is typically 20 to 30% too narrow, by our tests."], "structure": {"cell": {"a": 7.984, "c": 9.411}, "sites": [["Li", "18f", 0.0431, 0.2685, 0.2078], ["Al", "3a", 0, 0, 0], ["Al", "3b", 0, 0, 0.5], ["H", "18f", 0.0227, 0.1828, 0.8883], ["H", "18f", 0.027, 0.195, 0.4003]], "relaxed_in": "r²SCAN", "starting_structure": "a measured one, of the deuterated compound, from the Crystallography Open Database"}, "values": {"r²SCAN_gap_without_the_coupling_eV": 4.22, "r²SCAN_gap_with_the_coupling_eV": 4.19, "valence_top_at": "near k = (0.84, −0.81, 0.61)", "conduction_bottom_at": "near k = (0, 0, 0.81)", "valence_spin_splitting_meV": 0, "valence_spin_splitting_coefficient_α_eV_Å": 0, "conduction_spin_splitting_meV": 0, "conduction_spin_splitting_coefficient_α_eV_Å": 0}, "ground_state": {"method": "r²SCAN", "program": "dft", "energy_above_hull_meV_per_atom": 0, "magnetic_order": "none"}, "notes_on_the_results": {"notes": ["Without the coupling, neither edge is a threefold level that lies clear of the other bands, so no split-off energy is given."]}, "run_times": {"this_property": ["r²SCAN+SOC single point with band energies (20 atoms, 54 k-points, with a search for the band edges over many further k-points): 4 s on 16 vCPUs (AMD EPYC)."]}}